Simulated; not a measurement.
{"formula": "Rb2Li2PaS4", "space_group": "C2/m", "property": "relaxed structure and formation energy", "method": {"name": "r²SCAN+rVV10", "program": "dft", "known_error": "On compounds of Pa to Cm in our tests, with or without rVV10, it missed over 50 measured formation enthalpies by 0.07 to 0.08 eV per atom and 147 volumes by 2.2% on average. Its competing phases and elements may have used any of our builds. Put on one zero, their energies agreed within 0.13 meV per atom in nine of ten, but about one magnetic run in fifty ended in another state."}, "notes": ["A learned potential took the relaxation's first steps, and DFT finished it. No distortion of lower symmetry was looked for, except any that an order of spins or orbitals brings, so the crystal may be unstable against one.", "The values with spin–orbit coupling rest on a further run, with no atom moved and the spins started along c. All the others leave it out. With Pa to Cm we haven't tested the coupling's effect on the formation energy against measurement, and it can differ much between functionals and between programs.", "The hull is built from a list of measured and predicted phases of these elements, in the same method. Most of those were relaxed by a learned potential and then loosely by DFT, which in a few left the potential's cell as it was.", "In our tests the cohesive energies of Th to Cm missed by up to 1 eV per atom.", "A label such as S1 counts that element's sites, in the structure's order.", "The formation energy is relative to bcc Rb, bcc Li, tetragonal Pa and orthorhombic S₈.", "Our list of phases has no other structure of this formula, so none was compared.", "Few compounds of Pa have been made, so a missing competing phase is likelier than usual.", "A partly filled 5f shell has several states in r²SCAN, and a calculation can end in one that is up to 0.1 eV per atom above the lowest, with another gap and another ranking of the magnetic orders.", "The moments on protactinium are the spins alone, without the orbital moment, which opposes the spin and is usually as large or larger. The real moments on protactinium, and their order, may be quite different, or they may vanish.", "Protactinium has no stable isotope, so this crystal is radioactive.", "Its gap is called direct or indirect in the zone of the magnetic cell, which is twice as large as the crystal's primitive cell and folds its bands. r²SCAN puts the filled 5f levels of protactinium too high and the empty ones too low, so the real gap may be much wider than r²SCAN's.", "With spin–orbit coupling a gap in r²SCAN+rVV10 is usually too narrow, so it needn't be nearer the real one than the gap without.", "r²SCAN+rVV10 can choose the wrong magnetic order, or give one to a crystal that really has none."], "values": {"formation_energy_eV_per_atom": -1.704, "energy_above_hull_meV_per_atom": 0, "cohesive_energy_eV_per_atom": 4.38, "band_gap_eV": 0.82, "gap_is_direct": true, "least_direct_gap_eV": 0.82, "density_g_per_cm3": 4.08, "volume_Å3_per_atom": 24.63, "magnetic_order": "antiferromagnetic", "kind_of_order_is_decided_in_this_method": true, "net_moment_μB_per_formula_unit": 0.0, "formation_energy_with_spin_orbit_eV_per_atom": -1.703, "band_gap_with_spin_orbit_eV": 0.69, "dimensions_of_bonding": 3, "is_polar": false, "nearest_neighbours_Å": {"Li–S": 2.42, "Pa–S": 2.73, "Rb–S": 3.38}, "neighbours": {"Rb": "7 S at 3.38 to 3.50 Å", "Li": "4 S (2 at 2.42, 1 at 2.45 and 1 at 2.47 Å) [LiS₄ tetrahedron, angles 104 to 117°]", "Pa": "6 S (2 at 2.73 and 4 at 2.77 Å) [PaS₆ octahedron, angles 84 to 96°]", "S1": "3 Li (2 at 2.42 and 1 at 2.47 Å), 1 Pa at 2.73 Å and 3 Rb (2 at 3.38 and 1 at 3.45 Å)", "S2": "1 Li at 2.45 Å, 2 Pa at 2.77 Å and 4 Rb (2 at 3.46 and 2 at 3.50 Å)"}, "shortest_distances_of_other_pairs_Å": {"Li–Li": 2.85, "Li–Pa": 3.45, "Rb–Li": 3.56, "Rb–Rb": 3.93}, "lowest_mixture_of_other_formulas": [{"formula": "Rb2PaS3", "space_group": "C2/m", "share_of_atoms": 0.667, "formation_energy_eV_per_atom": -1.767, "structure_is_from": "Alexandria"}, {"formula": "Li2S", "space_group": "Fm-3m", "share_of_atoms": 0.333, "formation_energy_eV_per_atom": -1.511, "structure_is_from": "the Materials Project"}], "energy_above_that_mixture_meV_per_atom": -22}, "structure": {"cell": {"a": 14.936, "b": 4.134, "c": 7.629, "beta": 109.72}, "sites": [["Rb", "4i", 0.139, 0, 0.5636], ["Li", "4i", 0.3176, 0, 0.0123], ["Pa", "2a", 0, 0, 0], ["S", "4i", 0.1937, 0, 0.1592], ["S", "4i", 0.4819, 0, 0.2278]], "relaxed_in": "r²SCAN+rVV10", "before_relaxation": {"source": "a calculated one from the Alexandria database", "space_group": "C2/m", "cell": {"a": 15.063, "b": 4.141, "c": 7.775, "beta": 109.73}, "sites": [["Rb", "4i", 0.1386, 0, 0.5641], ["Li", "4i", 0.3183, 0, 0.0134], ["Pa", "2a", 0, 0, 0], ["S", "4i", 0.1924, 0, 0.1569], ["S", "4i", 0.4823, 0, 0.2232]]}}, "notes_on_the_results": {"notes": ["Through its 4 S, Li shares edges with 2 Li and 2 Pa, and corners with 2 Li (Li–S–Li 117°) and 1 Pa. Through its 6 S, Pa shares edges with 4 Li and 2 Pa, and corners with 2 Li. That count leaves out Rb.", "The relaxed crystal is itself among the listed phases, one from Alexandria."]}, "run_times": {"relaxation_and_ground_state": ["The learned potential PET-MAD, first guess at the structure, which DFT may not use (9 atoms): 10 s on 4 vCPUs (AMD EPYC).", "r²SCAN+rVV10 single point (9 atoms, 48 k-points, spin-polarised): 42 s on 4 vCPUs (AMD EPYC).", "r²SCAN+rVV10 single point, 6 runs (spin-polarised): from 14 s (9 atoms, 192 k-points, light settings) to 24 s (18 atoms, 80 k-points, light settings) on 16 vCPUs, summing to 2.0 min.", "r²SCAN+rVV10 relaxation (9 atoms, 200 k-points, spin-polarised, 7 steps): 2.6 min on 16 vCPUs (AMD EPYC).", "r²SCAN+rVV10 single point (9 atoms, 160 k-points, light settings): 13 s on 4 vCPUs (Intel Xeon).", "r²SCAN+rVV10 single point, 3 runs (18 atoms, spin-polarised): from 15 s (96 k-points, light settings) to 38 s (112 k-points) on 16 vCPUs (AMD EPYC), summing to 70 s.", "r²SCAN+rVV10 relaxation (18 atoms, 48 k-points, spin-polarised, 5 steps): 28 s on 16 vCPUs (AMD EPYC).", "r²SCAN+rVV10 single point with band energies, 4 runs (18 atoms, spin-polarised): from 20 s (36 k-points, bands at 16 k-points) to 47 s (112 k-points, bands at 46 k-points) on 16 vCPUs (AMD EPYC), summing to 2.5 min.", "r²SCAN+rVV10+SOC single point with band energies, 2 runs (18 atoms, 36 k-points): 26 s (bands at 16 k-points) and 49 s (with a search for the band edges over many further k-points) on 16 vCPUs (AMD EPYC).", "Together these used 2.7 vCPU-hours."]}}